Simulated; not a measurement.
{"film": "amorphous InGaZnO₄ of low density (5.24 g/cm³)", "defect": "one H in an oxygen vacancy", "method": "Plane-wave PAW DFT in VASP 6.6.1, with the potentials In_d, Ga_d_GW, Zn, O and H, at 450 eV, in a periodic amorphous cell of about 72 metal atoms, made self-consistent at the one k-point (¼, ¼, ¼). Each run begins with a rough one in PBEsol, which in a charged cell gives a BRMIX warning, as it starts from neutral atoms. Every run is a single point at a structure that r²SCAN relaxed in our DFT code, in a cell that a learned potential had quenched. A defect's structure is a minimum from a search about one site. It needn't be the lowest there, nor its charge the stable one. The cell has one defect for about 100 O, and a uniform background cancels any charge. Its O are matched to the perfect film's by the least movement, which also names any vacant site, and a distance from the defect is from the nearest of that site and its H. r²SCAN and LAK are meta-GGAs, and HSE06 is a screened hybrid. A shift is a core electron's binding energy, as XPS sees it, less its element's mean in the perfect cell. An initial-state shift has no hole, and is that of the depth of r²SCAN's 1s level, for the metals too. A shift with the hole comes from the cost in total energy of taking an electron from one atom's O 1s, In 3d, Ga 2p or Zn 2p shell and out of the cell, while the valence electrons relax, without spin, and the atoms and the other core electrons are held. That cost less the 1s level's depth is set against its mean over eight O, or two atoms of that metal, drawn at random from the perfect cell, and the difference is added to the initial-state shift. A defect's cell is aligned with the perfect one on the levels of the half of the atoms that lie furthest from the defect. The atoms described are any hydroxyl's O, the nearest metal to any H on metal and, where electrons are trapped, the nearby metal or pair of metals whose spheres gain most s electrons in r²SCAN. Beside an H, those must also match the metals that hold the electrons in our DFT code. If that leaves no O or no metal, the most changed one is added, which is that within 4 Å whose 1s level the defect moves most, up or down. In, Ga and Zn count as bonded to O within 2.65, 2.35 and 2.5 Å, and to H within 2.45, 2.2 and 2.25, and H to O within 1.3.", "film's_making": "The film is modelled by 8 cubic, periodic and stoichiometric cells of 168 atoms, with no surface and no hydrogen of their own. A learned potential cooled each from a melt, at 10 K/ps from 1,900 to 700 K, in a swollen box that it then released, which left it less dense, with wider voids. r²SCAN relaxed the cells to zero pressure, though a cube keeps a shear stress of about 1 GPa, and aged them: it put a vacancy (neutral, and +2) or a proton at each O, or a hydride beside each metal atom, relaxed, undid that and relaxed again, and kept any form that was over 0.04 eV lower with no O–O or metal–metal bond. A wider search can still find lower ones. A sputtered or ALD film isn't made so, and its structure may differ.", "known_errors": "An initial-state shift can have the wrong sign beside a defect: in our first 450 or so defects, r²SCAN's hole added 0.4 to 1.0 eV at a hydroxyl, and took 0.3 to 1.0 eV from a metal with trapped electrons, 0.2 ± 0.1 from a hydride's metal and 0.1 ± 0.2 from an O beside a vacancy. Beside a charged defect that was alone, with no free carriers, the shifts would be roughly 0.2 eV higher for each positive charge and lower for each negative one, which can be 100% of them, and that isn't added. The few drawn atoms leave the zero of the shifts with a hole unsure by about 0.04 eV, or 8% of a shift of 0.5 eV. In five defects' cells, a cutoff of 600 eV or four k-points moved r²SCAN's shifts by at most 0.01 eV, or 2% of their mean size. Between gases, such shifts were within about 5% of those of PySCF with all electrons, though each metal had only two or three gases. No larger cell was tried, and no second code has repeated a film.", "lab_check": "Against hydroxyls' measured O 1s shifts in eight crystalline hydroxides and oxyhydroxides, r²SCAN's were 14% (0.16 eV) off on average, mostly too small, which passes our bar of 25%. LAK's and HSE06's were 12% off. In amorphous InGaZnO₄, ZnGa₂O₄ and ZnAl₂O₄, seven separations of O 1s from a metal's line, less the same in that metal's own oxide, were 92% (0.23 eV) off in r²SCAN, which misses that bar, though the sources themselves scatter by 0.1 to 0.3 eV. The shifts of metal–metal bonds in GaSe and InSe had the right sign and were 33% too small, but are too few for a test. No shift at a vacancy or a hydride was checked.", "series": "XPS shifts: single H atoms in oxygen vacancies in amorphous InGaZnO₄ of low density (5.24 g/cm³)", "cell": {"name": "cell 8, site 75", "atoms_with_no_defect": "In24 Ga24 Zn24 O96", "side_Å": 13.34, "film's_density_g/cm³": 5.24}, "charge": "+1", "hydrogen_is": "H on metal", "metals_about_the_vacant_site_in_the_perfect_film": "Ga2Zn", "atoms_within_4_Å_of_the_defect_or_described_below,_by_their_numbers_in_this_cell,_xyz_in_Å": "the vacant site: -0.21 -0.03 0.12; H 167: 0.00 0.00 0.00; Ga 25: 1.27 -0.20 1.03; Ga 28: -0.92 -0.68 -1.45; O 162: -2.63 -0.46 -0.87; O 75: 2.27 -1.49 0.10; O 138: -0.25 0.28 -2.81; O 108: 0.90 -0.69 2.73; O 150: -0.45 -2.44 -1.58; O 137: -1.97 2.39 0.18; O 157: 2.49 1.18 1.25; Zn 71: -3.18 1.16 1.20; In 2: 1.79 0.31 -3.25; Ga 30: 1.30 -3.04 -1.89; O 145: -3.17 -0.14 2.63; Zn 58: 3.65 -0.93 -1.21; O 106: 3.37 0.75 -1.98", "atoms": [{"line": "O 1s of atom 108", "is": "the most changed O within 4 Å", "neighbours_(and_how_many_O_each_metal_has)": "Ga at 1.80 Å (3 O), Zn at 1.94 Å (4 O), Zn at 1.95 Å (4 O)", "from_the_defect_Å": 2.91, "in_the_perfect_film": "Ga at 1.80 Å (4 O), Zn at 1.92 Å (4 O), Zn at 1.92 Å (4 O)", "moved_from_there_Å": 0.21, "initial-state_shift_in_r²SCAN_eV": -0.53, "of_which_the_change_from_the_perfect_film_eV": 0.41, "shift_with_the_hole_eV": {"r²SCAN": -0.35, "LAK": -0.35, "HSE06": -0.38}}, {"line": "Ga 2p of atom 25", "is": "the nearest metal to an H on metal", "neighbours": "O at 1.80, 1.86 and 1.88 Å; H at 1.65 Å; nearest metal Zn at 2.99 Å", "from_the_defect_Å": 1.65, "in_the_perfect_film": "O at 1.80, 1.81, 1.88 and 1.88 Å; nearest metal Zn at 3.06 Å", "moved_from_there_Å": 0.05, "initial-state_shift_in_r²SCAN_eV": 0.36, "of_which_the_change_from_the_perfect_film_eV": 0.76, "shift_with_the_hole_eV": {"r²SCAN": 0.17, "LAK": 0.18, "HSE06": 0.21}}], "other_atoms_within_4_Å": {"columns": "the atom (and its neighbours), its distance from the defect in Å, its initial-state shift in r²SCAN, and the change in that from the perfect film, in eV", "rows": ["Ga 28 (3 O and 1 H, was 4 O) 1.84 0.55 0.70", "O 162 (Ga2Zn, was Ga2Zn2) 2.65 0.42 0.07", "O 75 (Ga2Zn) 2.72 0.28 0.18", "O 138 (InGaZn) 2.83 0.05 0.25", "O 150 (InGa2) 2.94 0.19 0.24", "O 137 (GaZn2) 2.99 -0.20 -0.06", "O 157 (Ga2Zn) 3.03 0.13 0.15", "Zn 71 (4 O) 3.37 -0.17 -0.09", "In 2 (5 O) 3.73 -0.30 0.05", "Ga 30 (4 O) 3.81 0.11 0.07", "O 145 (Ga2Zn) 3.88 0.12 -0.04", "Zn 58 (4 O) 3.96 -0.06 0.05", "O 106 (In2Zn) 3.98 -0.22 0.00"]}, "initial-state_shifts_in_r²SCAN_of_the_cell's_95_O": {"mean_change_from_the_perfect_film_of_the_9_within_4_Å_eV": 0.13, "greatest_eV": {"here": 0.77, "at_the_same_sites_in_the_perfect_film": 0.76}, "number_over_+0.8_eV": {"here": 0, "at_the_same_sites_in_the_perfect_film": 0}}, "rough_addition_to_the_shifts_beside_the_defect_if_it_were_alone,_with_no_background_or_free_carriers,_as_a_point_charge_in_the_film's_calculated_static_permittivity_eV": 0.25, "mean_seconds_for_one_hole_on_16_vCPUs,_with_the_last_two_starting_from_r²SCAN's_orbitals": {"the start in PBEsol": 298, "r²SCAN": 568, "LAK": 650, "HSE06": 2938}, "run_times": ["r²SCAN ground state, with core levels and field gradients, in VASP, 2 runs (168 atoms): 573 to 651 s each on 16 vCPUs (AMD EPYC).", "single points with a core hole in r²SCAN, then LAK, then HSE06, in VASP, 2 runs (168 atoms): 3,698 to 5,210 s each on 16 vCPUs (AMD EPYC, Intel Xeon).", "LAK ground state, with core levels and field gradients, in VASP (168 atoms): 580 s on 16 vCPUs (Intel Xeon).", "HSE06 ground state, with core levels and field gradients, in VASP (168 atoms): 5,996 s on 16 vCPUs (AMD EPYC)."]}